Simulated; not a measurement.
{"formula": "Mo2AsP3", "space_group": "Cm", "property": "optical response and colour of a metal", "method": {"name": "r²SCAN", "program": "dft", "known_error": "In our tests on 21 metals, its reflectance near 633 nm missed the measured one by 4 percentage points in the median, but by 19 to 28 in copper, TiN and AuAl₂, and in an earlier test by 38 in VN."}, "notes": ["The spectrum is that of independent particles, without local fields or spin–orbit coupling. The free electrons' damping isn't calculated, but taken as 0.1 eV. The transitions between bands are smeared by 0.1 eV, and their lifetimes, which would smooth peaks and dips, are left out.", "A reflectance is a flat surface's at normal incidence, and the colour is that of its mirror reflection in daylight. They and ε are means over polarisations. The film is free-standing and has that mean ε, and the sunlight is AM1.5G. The sphere is far smaller than the wavelength, and a value for a range is a mean over photon energy.", "The lowest plasmon is taken as the first energy at which ε₁ rises through zero with an ε₂ under 2, or under 5 if that zero is sharp. The strongest peak of energy loss can lie far higher. Over 8 eV ε₁ often grazes zero, so the plasmon can be many eV wide, and another zero could have counted. Its energy hasn't been tested against measurement."], "values": {"unscreened_plasma_energy_of_free_electrons_eV": 2.11, "least_unscreened_plasma_energy_over_polarisations_eV": 1.83, "polarisation_of_plasmon_and_onset": "in the direction in which the crystal conducts best", "lowest_plasmon_eV": 22.04, "interband_onset_eV": 0.51, "reflectance_percent": {"450 nm": 48, "550 nm": 48, "633 nm": 48, "650 nm": 47}, "permittivity_at_633_nm": {"ε1": 20, "ε2": 17}, "interband_ε2": {"0.5 eV": 2.5, "0.75 eV": 8.0, "1 eV": 9.7, "1.25 eV": 9.9, "1.5 eV": 15, "2 eV": 17, "3 eV": 19, "5 eV": 18}, "colour_CIELAB": {"L*": 75, "a*": 0, "b*": 0, "C*": 0}, "sunlight_absorbed_by_an_opaque_piece_percent": 53, "daylight_through_a_10_nm_film_percent": 21, "width_of_hyperbolic_range_eV": 0.03, "absorption_of_a_small_sphere_in_water_um2_per_um3": {"400 to 700 nm": 6.7, "700 to 1350 nm": 2.1}, "mean_interband_ε2_from_800_to_2500_nm": 9.3}, "structure": {"cell": {"a": 11.361, "b": 3.182, "c": 5.079, "beta": 90.8}, "sites": [["Mo", "2a", 0, 0, 0], ["Mo", "2a", 0.1818, 0, 0.5093], ["As", "2a", 0.388, 0, 0.3082], ["P", "2a", 0.5253, 0, 0.6345], ["P", "2a", 0.6588, 0, 0.1267], ["P", "2a", 0.789, 0, 0.8123]], "relaxed_in": "r²SCAN", "starting_structure": "a calculated one from the Materials Project"}, "ground_state": {"method": "r²SCAN", "program": "dft", "energy_above_hull_meV_per_atom": 31, "magnetic_order": "none"}, "notes_on_the_results": {"notes": ["The free electrons' plasma energy is 2.11 eV (2.4 along c, 2.0 along b and 1.8 along a). The plasmon is given for light polarised in the direction in which the crystal conducts best. That polarisation's ε₁ first rises through zero at 0.46 eV, but with an ε₂ of 6.4 that is too damped to count as a plasmon. The lowest zero that is sharp, or has little loss, is the plasmon at 22.04 eV.", "Up to 8 eV, the mean ε₂ of the transitions between bands has a local peak of 21 at 4.6 eV. For light polarised in the direction in which the crystal conducts best, the ε₂ of the transitions between bands first reaches 1 at 0.51 eV. A clear window, in which it stays under 1 just above the plasmon, is looked for only where the plasmon lies under 5 eV.", "At 633 nm, depending on the polarisation, the reflectance runs from 45 to 51%, a contrast of 6 points.", "The absorption of a small sphere of it in water has no strong, clear peak between 0.5 and 5 eV, but rises to 28 μm² per μm³ by 5 eV. The sphere's plasmon needs ε₁ near −3.5 and a small ε₂.", "From 4.89 eV to 5.49 eV, ε₁ is negative for one polarisation and positive for another, and that is the widest of several such stretches. But to count as hyperbolic it has to be larger in size than ε₂ in both, and no such range is 0.05 eV wide. Within that stretch it comes nearest at 5.40 eV, where ε is −1.9 + 20i nearly perpendicular to the ab plane and 1.8 + 21i at 5° from a."]}, "run_times": {"this_property": ["r²SCAN single point with independent-particle optics (6 atoms, 756 k-points, 378-point k-mesh for the optics, 69 bands, k·p interpolation between the k-points): 54 s on 4 vCPUs (AMD EPYC)."]}}